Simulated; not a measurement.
{"formula": "C13H16N4O2", "space_group": "P-1", "property": "electric field gradients and quadrupole couplings", "method": {"name": "r²SCAN+rVV10", "program": "dft", "known_error": "In our tests on 74 crystals, 83 quadrupole couplings of various elements lay typically 10% from the measured ones, and within 25% four times in five, though small ones can be far off."}, "notes": ["The gradients are for atoms at rest. Vzz is the tensor's principal value of largest size. A coupling is the size of eQVzz/h, for the isotope's tabulated quadrupole moment Q (Stone, IAEA, INDC(NDS)-0833, 2021). A site's number counts its element's sites in the structure's order.", "Our tests had no ²H, and no ¹⁴N in a molecule. Where water or a CH₃, NH₃ or NH₄ group turns, a measured coupling is an average, and can be far smaller.", "The remaining notes are on the crystal's structure and ground state.", "In a crystal of molecules, the gap in r²SCAN+rVV10 was typically 35 to 45% narrower than by G₀W₀ in our tests."], "caution": "Some of these results are doubtful; see the notes after them.", "structure": {"cell": {"a": 7.006, "b": 7.089, "c": 12.606, "alpha": 79.77, "beta": 80.28, "gamma": 85.14}, "sites": [["C", "2i", 0.0017, 0.1939, 0.3229], ["C", "2i", 0.0045, 0.6701, 0.3778], ["C", "2i", 0.0164, 0.2104, 0.8137], ["C", "2i", 0.0933, 0.6987, 0.2683], ["C", "2i", 0.1039, 0.2302, 0.2173], ["C", "2i", 0.1669, 0.6095, 0.8423], ["C", "2i", 0.1871, 0.2729, 0.5916], ["C", "2i", 0.1914, 0.7401, 0.6604], ["C", "2i", 0.2128, 0.1552, 0.7811], ["C", "2i", 0.2956, 0.1867, 0.6728], ["C", "2i", 0.2933, 0.6248, 0.2386], ["C", "2i", 0.3101, 0.1597, 0.1896], ["C", "2i", 0.3171, 0.7768, 0.5516], ["H", "2i", 0.0312, 0.1552, 0.9763], ["H", "2i", 0.0689, 0.1143, 0.3897], ["H", "2i", 0.0908, 0.5994, 0.4383], ["H", "2i", 0.1919, 0.758, 0.0575], ["H", "2i", 0.1684, 0.4598, 0.9965], ["H", "2i", 0.2526, 0.2989, 0.5064], ["H", "2i", 0.2401, 0.8668, 0.4912], ["H", "2i", 0.2986, 0.0895, 0.8435], ["H", "2i", 0.3165, 0.0384, 0.1458], ["H", "2i", 0.3669, 0.6417, 0.5227], ["H", "2i", 0.377, 0.1132, 0.2626], ["H", "2i", 0.3856, 0.4473, 0.9046], ["H", "2i", 0.3943, 0.272, 0.1359], ["H", "2i", 0.4478, 0.1455, 0.6507], ["H", "2i", 0.446, 0.8476, 0.5586], ["H", "2i", 0.5094, 0.4632, 0.2887], ["O", "2i", 0.3724, 0.5168, 0.3184], ["O", "2i", 0.3828, 0.6581, 0.1444], ["N", "2i", 0.0204, 0.328, 0.1349], ["N", "2i", 0.0607, 0.8239, 0.0788], ["N", "2i", 0.2523, 0.5128, 0.9246], ["N", "2i", 0.276, 0.6409, 0.7422]], "relaxed_in": "r²SCAN+rVV10", "starting_structure": "a measured one from the Crystallography Open Database"}, "values": {"sites": {"C1": {"Vzz_1e21_V_per_m2": 1.22, "asymmetry": 0.44}, "C2": {"Vzz_1e21_V_per_m2": 3.4, "asymmetry": 0.19}, "C3": {"Vzz_1e21_V_per_m2": 3.01, "asymmetry": 0.83}, "C4": {"Vzz_1e21_V_per_m2": -0.97, "asymmetry": 0.55}, "C5": {"Vzz_1e21_V_per_m2": 3.96, "asymmetry": 0.43}, "C6": {"Vzz_1e21_V_per_m2": 2.58, "asymmetry": 0.19}, "C7": {"Vzz_1e21_V_per_m2": 2.05, "asymmetry": 0.17}, "C8": {"Vzz_1e21_V_per_m2": 3.78, "asymmetry": 0.5}, "C9": {"Vzz_1e21_V_per_m2": 1.71, "asymmetry": 0.55}, "C10": {"Vzz_1e21_V_per_m2": 3.32, "asymmetry": 0.18}, "C11": {"Vzz_1e21_V_per_m2": 3.41, "asymmetry": 0.89}, "C12": {"Vzz_1e21_V_per_m2": 0.76, "asymmetry": 0.1}, "C13": {"Vzz_1e21_V_per_m2": 0.65, "asymmetry": 0.33}, "H1": {"Vzz_1e21_V_per_m2": 3.64, "asymmetry": 0.16, "isotope": "2H", "quadrupole_coupling_size_MHz": 0.251, "highest_NQR_line_MHz": 0.199}, "H2": {"Vzz_1e21_V_per_m2": 2.97, "asymmetry": 0.1, "isotope": "2H", "quadrupole_coupling_size_MHz": 0.205, "highest_NQR_line_MHz": 0.159}, "H3": {"Vzz_1e21_V_per_m2": 2.89, "asymmetry": 0.04, "isotope": "2H", "quadrupole_coupling_size_MHz": 0.2, "highest_NQR_line_MHz": 0.152}, "H4": {"Vzz_1e21_V_per_m2": 3.42, "asymmetry": 0.15, "isotope": "2H", "quadrupole_coupling_size_MHz": 0.236, "highest_NQR_line_MHz": 0.186}, "H5": {"Vzz_1e21_V_per_m2": 3.02, "asymmetry": 0.19, "isotope": "2H", "quadrupole_coupling_size_MHz": 0.209, "highest_NQR_line_MHz": 0.166}, "H6": {"Vzz_1e21_V_per_m2": 2.87, "asymmetry": 0.08, "isotope": "2H", "quadrupole_coupling_size_MHz": 0.198, "highest_NQR_line_MHz": 0.153}, "H7": {"Vzz_1e21_V_per_m2": 2.84, "asymmetry": 0.04, "isotope": "2H", "quadrupole_coupling_size_MHz": 0.197, "highest_NQR_line_MHz": 0.15}, "H8": {"Vzz_1e21_V_per_m2": 2.88, "asymmetry": 0.1, "isotope": "2H", "quadrupole_coupling_size_MHz": 0.199, "highest_NQR_line_MHz": 0.154}, "H9": {"Vzz_1e21_V_per_m2": 2.72, "asymmetry": 0.02, "isotope": "2H", "quadrupole_coupling_size_MHz": 0.188, "highest_NQR_line_MHz": 0.142}, "H10": {"Vzz_1e21_V_per_m2": 2.75, "asymmetry": 0.02, "isotope": "2H", "quadrupole_coupling_size_MHz": 0.19, "highest_NQR_line_MHz": 0.143}, "H11": {"Vzz_1e21_V_per_m2": 2.86, "asymmetry": 0.04, "isotope": "2H", "quadrupole_coupling_size_MHz": 0.198, "highest_NQR_line_MHz": 0.15}, "H12": {"Vzz_1e21_V_per_m2": 3.02, "asymmetry": 0.19, "isotope": "2H", "quadrupole_coupling_size_MHz": 0.209, "highest_NQR_line_MHz": 0.167}, "H13": {"Vzz_1e21_V_per_m2": 2.77, "asymmetry": 0.03, "isotope": "2H", "quadrupole_coupling_size_MHz": 0.191, "highest_NQR_line_MHz": 0.145}, "H14": {"Vzz_1e21_V_per_m2": 2.91, "asymmetry": 0.05, "isotope": "2H", "quadrupole_coupling_size_MHz": 0.201, "highest_NQR_line_MHz": 0.154}, "H15": {"Vzz_1e21_V_per_m2": 2.81, "asymmetry": 0.03, "isotope": "2H", "quadrupole_coupling_size_MHz": 0.194, "highest_NQR_line_MHz": 0.147}, "H16": {"Vzz_1e21_V_per_m2": 1.7, "asymmetry": 0.23, "isotope": "2H", "quadrupole_coupling_size_MHz": 0.118, "highest_NQR_line_MHz": 0.095}, "O1": {"Vzz_1e21_V_per_m2": 12.6, "asymmetry": 0.19, "isotope": "17O", "quadrupole_coupling_size_MHz": 7.78, "highest_NQR_line_MHz": 2.32}, "O2": {"Vzz_1e21_V_per_m2": -14.0, "asymmetry": 0.32, "isotope": "17O", "quadrupole_coupling_size_MHz": 8.66, "highest_NQR_line_MHz": 2.55}, "N1": {"Vzz_1e21_V_per_m2": -7.09, "asymmetry": 0.31, "Vzz_axis": "at 56° to its shortest bond (to C)", "isotope": "14N", "quadrupole_coupling_size_MHz": 3.51, "highest_NQR_line_MHz": 2.9}, "N2": {"Vzz_1e21_V_per_m2": -7.5, "asymmetry": 0.38, "Vzz_axis": "at 78° to the line to its nearest atom, an H", "isotope": "14N", "quadrupole_coupling_size_MHz": 3.71, "highest_NQR_line_MHz": 3.13}, "N3": {"Vzz_1e21_V_per_m2": -6.62, "asymmetry": 0.47, "Vzz_axis": "at 81° to the line to its nearest atom, an H", "isotope": "14N", "quadrupole_coupling_size_MHz": 3.27, "highest_NQR_line_MHz": 2.84}, "N4": {"Vzz_1e21_V_per_m2": -5.9, "asymmetry": 0.53, "Vzz_axis": "at 56° to its shortest bond (to C)", "isotope": "14N", "quadrupole_coupling_size_MHz": 2.91, "highest_NQR_line_MHz": 2.57}}}, "ground_state": {"method": "r²SCAN+rVV10", "program": "dft", "energy_above_hull_meV_per_atom": 127, "magnetic_order": "none"}, "notes_on_the_results": {"notes": ["By Löwdin's projections, N1's p orbital along the axis of Vzz holds 1.57 electrons, and the two across it 1.21 each on average; N2's p orbital along the axis of Vzz holds 1.68 electrons, and the two across it 1.28 each on average; N3's p orbital along the axis of Vzz holds 1.65 electrons, and the two across it 1.29 each on average. These counts move charge from anions to cations, so they compare only between sites with like neighbours, and to about 0.03 electron. In our tests such counts followed large changes of a gradient, but not always those of about 10%.", "Where the asymmetry is near 1, Vzz's sign and axis say little.", "The remaining notes are on the crystal's structure and ground state.", "Its volume ends 9% smaller than in the measured structure from which it began. The calculation leaves out thermal and zero-point expansion."]}, "run_times": {"this_property": ["r²SCAN+rVV10 single point with electric field gradients (70 atoms, 90 k-points): 30 s on 16 vCPUs (AMD EPYC).", "r²SCAN+rVV10 single point (70 atoms, 90 k-points): 48 s on 16 vCPUs (AMD EPYC).", "Together these used 21 vCPU-minutes."]}}